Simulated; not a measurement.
{"series": "H crossing amorphous compounds that are half Ta", "what_changes": "the other half", "about": "These values are gathered from the members' own records, and the series may have further members that aren't given here. A pair of members is compared in the methods that have both. The methods disagree on it if two put it in opposite orders, each by more than any stated margin, and it's otherwise too close to tell if one is within that margin. Signs are counted likewise. A percentage is null where the mean size is within the margin. Agreement between methods doesn't show that they're right.", "quantities": [{"quantity": "the solution energy at a cell's lowest site, from the element's gas (or diamond, or α-boron), in eV", "methods_and_checks": ["Plane-wave PAW DFT in VASP 6.6.1, as means over periodic cells of 100 to 120 atoms that learned potentials quenched. The learned potential PET-MAD-S 1.6 mapped the guest's sites and hops. r²SCAN chose among them, and relaxed the lowest site and the highest saddle. PBEsol and RPBE are single points on those structures, scaled to their own volumes of the host, and may themselves prefer others. No value includes vibrations, and the search can miss a lower site or chain. Between the cells of one glass, the activation energy of diffusion has a standard deviation of about 15%. The solution energy's is 0.06 eV for H in alloys and 0.2 eV in nitrides and carbides (of a typical 0.4 eV), 0.2 to 0.3 eV for N, O and F (about 10%), 0.3 to 0.4 eV for B, C and Cl (35 to 50%), and 0.2, 0.45 and 0.7 eV for He, S and Ar (about 20%). Br's is 0.7 eV, as large as its typical value. A smaller difference between two hosts may be chance. This sort of case hasn't been checked against measurements. For H in metallic glasses, the same calculation mostly gave barriers that were too high, by 30 to 80%, and too low a D."], "members": [{"member": "amorphous TaC", "note": "Its record lists doubts.", "r²SCAN": -0.43, "PBEsol": -0.52, "RPBE": -0.23}, {"member": "amorphous Ta₅₀C₂₅N₂₅", "note": "Its record lists doubts.", "r²SCAN": -0.5, "PBEsol": -0.58, "RPBE": -0.29}, {"member": "amorphous TaN", "r²SCAN": -0.37, "PBEsol": -0.44, "RPBE": -0.17}, {"member": "amorphous Ta₅₀N₃₂O₁₈", "r²SCAN": -0.64, "PBEsol": -0.65, "RPBE": -0.36}], "agreement": {"margin": 0.05, "all methods": {"on_each_member's_sign": {"agree": 4, "disagree": 0}, "on_each_pair's_order": {"agree": 6, "disagree": 0}}, "PBEsol against r²SCAN": {"on_each_member's_sign": {"agree": 4, "disagree": 0}, "on_each_pair's_order": {"agree": 6, "disagree": 0}, "mean_difference": -0.0625, "mean_absolute_difference_as_percent_of_the_mean_size": 12.9, "mean_absolute_difference_in_changes_between_members_as_percent_of_their_mean_size": 28.4}, "RPBE against r²SCAN": {"on_each_member's_sign": {"agree": 4, "disagree": 0}, "on_each_pair's_order": {"agree": 6, "disagree": 0}, "mean_difference": 0.223, "mean_absolute_difference_as_percent_of_the_mean_size": 45.9, "mean_absolute_difference_in_changes_between_members_as_percent_of_their_mean_size": 28.4}}}, {"quantity": "the activation energy of permeation: the highest saddle on the lowest endless chain, from the element's gas (or diamond, or α-boron), in eV", "methods_and_checks": ["Plane-wave PAW DFT in VASP 6.6.1, as means over periodic cells of 100 to 120 atoms that learned potentials quenched. The learned potential PET-MAD-S 1.6 mapped the guest's sites and hops. r²SCAN chose among them, and relaxed the lowest site and the highest saddle. PBEsol and RPBE are single points on those structures, scaled to their own volumes of the host, and may themselves prefer others. No value includes vibrations, and the search can miss a lower site or chain. Between the cells of one glass, the activation energy of diffusion has a standard deviation of about 15%. The solution energy's is 0.06 eV for H in alloys and 0.2 eV in nitrides and carbides (of a typical 0.4 eV), 0.2 to 0.3 eV for N, O and F (about 10%), 0.3 to 0.4 eV for B, C and Cl (35 to 50%), and 0.2, 0.45 and 0.7 eV for He, S and Ar (about 20%). Br's is 0.7 eV, as large as its typical value. A smaller difference between two hosts may be chance. This sort of case hasn't been checked against measurements. For H in metallic glasses, the same calculation mostly gave barriers that were too high, by 30 to 80%, and too low a D."], "members": [{"member": "amorphous TaC", "note": "Its record lists doubts.", "r²SCAN": 1.16, "PBEsol": 0.9, "RPBE": 1.21}, {"member": "amorphous Ta₅₀C₂₅N₂₅", "note": "Its record lists doubts.", "r²SCAN": 1.02, "PBEsol": 0.87, "RPBE": 1.12}, {"member": "amorphous TaN", "r²SCAN": 0.92, "PBEsol": 0.68, "RPBE": 1.05}, {"member": "amorphous Ta₅₀N₃₂O₁₈", "r²SCAN": 0.61, "PBEsol": 0.45, "RPBE": 0.75}], "agreement": {"margin": 0.05, "all methods": {"on_each_member's_sign": {"agree": 4, "disagree": 0}, "on_each_pair's_order": {"agree": 5, "disagree": 0, "too_close_to_tell": 1}}, "PBEsol against r²SCAN": {"on_each_member's_sign": {"agree": 4, "disagree": 0}, "on_each_pair's_order": {"agree": 5, "disagree": 0, "too_close_to_tell": 1}, "mean_difference": -0.202, "mean_absolute_difference_as_percent_of_the_mean_size": 21.8, "mean_absolute_difference_in_changes_between_members_as_percent_of_their_mean_size": 23.4}, "RPBE against r²SCAN": {"on_each_member's_sign": {"agree": 4, "disagree": 0}, "on_each_pair's_order": {"agree": 6, "disagree": 0}, "mean_difference": 0.105, "mean_absolute_difference_as_percent_of_the_mean_size": 11.3, "mean_absolute_difference_in_changes_between_members_as_percent_of_their_mean_size": 17.1}}}, {"quantity": "the activation energy of diffusion: the highest saddle on the lowest endless chain, over the lowest site, in eV", "methods_and_checks": ["Plane-wave PAW DFT in VASP 6.6.1, as means over periodic cells of 100 to 120 atoms that learned potentials quenched. The learned potential PET-MAD-S 1.6 mapped the guest's sites and hops. r²SCAN chose among them, and relaxed the lowest site and the highest saddle. PBEsol and RPBE are single points on those structures, scaled to their own volumes of the host, and may themselves prefer others. No value includes vibrations, and the search can miss a lower site or chain. Between the cells of one glass, the activation energy of diffusion has a standard deviation of about 15%. The solution energy's is 0.06 eV for H in alloys and 0.2 eV in nitrides and carbides (of a typical 0.4 eV), 0.2 to 0.3 eV for N, O and F (about 10%), 0.3 to 0.4 eV for B, C and Cl (35 to 50%), and 0.2, 0.45 and 0.7 eV for He, S and Ar (about 20%). Br's is 0.7 eV, as large as its typical value. A smaller difference between two hosts may be chance. This sort of case hasn't been checked against measurements. For H in metallic glasses, the same calculation mostly gave barriers that were too high, by 30 to 80%, and too low a D."], "members": [{"member": "amorphous TaC", "note": "Its record lists doubts.", "r²SCAN": 1.59, "PBEsol": 1.42, "RPBE": 1.44}, {"member": "amorphous Ta₅₀C₂₅N₂₅", "note": "Its record lists doubts.", "r²SCAN": 1.52, "PBEsol": 1.45, "RPBE": 1.41}, {"member": "amorphous TaN", "r²SCAN": 1.3, "PBEsol": 1.12, "RPBE": 1.22}, {"member": "amorphous Ta₅₀N₃₂O₁₈", "r²SCAN": 1.25, "PBEsol": 1.1, "RPBE": 1.1}], "agreement": {"margin": 0.05, "all methods": {"on_each_member's_sign": {"agree": 4, "disagree": 0}, "on_each_pair's_order": {"agree": 4, "disagree": 0, "too_close_to_tell": 2}}, "PBEsol against r²SCAN": {"on_each_member's_sign": {"agree": 4, "disagree": 0}, "on_each_pair's_order": {"agree": 4, "disagree": 0, "too_close_to_tell": 2}, "mean_difference": -0.143, "mean_absolute_difference_as_percent_of_the_mean_size": 10.1, "mean_absolute_difference_in_changes_between_members_as_percent_of_their_mean_size": 28.2}, "RPBE against r²SCAN": {"on_each_member's_sign": {"agree": 4, "disagree": 0}, "on_each_pair's_order": {"agree": 4, "disagree": 0, "too_close_to_tell": 2}, "mean_difference": -0.123, "mean_absolute_difference_as_percent_of_the_mean_size": 8.7, "mean_absolute_difference_in_changes_between_members_as_percent_of_their_mean_size": 20.2}}}]}